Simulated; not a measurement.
{"formula": "CoGaAlO4", "space_group": "P4_122", "property": "lattice thermal conductivity", "of": {"temperature_K": 300}, "method": {"name": "the phonons' Boltzmann equation with three-phonon, four-phonon and isotope scattering but none by spins, and wave-like tunnelling between branches, on forces from r²SCAN+U", "program": "The DFT code, phono3py 4.13 and FourPhonon 1.3, with our own scripts for the force constants", "known_error": "In our test of r²SCAN near 300 K on 44 crystals that are bonded in three dimensions, it lay typically 13% above single crystals' measured values and 50% above polycrystals', and one in ten was off by a factor of 2. None of those was a metal or a magnet, or held hydrogen."}, "notes": ["Ga and Al are ordered here on sites with like surroundings, over which a real sample may mix them at random. The conductivity is the ordered model's. Scattering by disorder is left out, so the disordered alloy's may be several times lower, above all where it mixes unlike masses.", "The conductivity is a mean over directions, for the perfect lattice as it is at 0 K, whether or not that survives to this temperature.", "The force constants were fitted to the forces in 50 randomly displaced supercells, with Born charges found by perturbation theory with PBEsol+U, on the crystal as relaxed in that, with a U of 3.32 eV on Co.", "The forces are those of the antiferromagnetic state that was calculated, at 0 K. Heat that the spins carry is left out, and so is their scattering of phonons. That scattering would lower the lattice's part, above all where the spins are disordered. In our test at 300 K, MnF₂, MnO and MnTe, and NiO and Fe₂O₃ with a U, came out at 0.7 to 1.4 times their measured conductivities, but Cr₂O₃ at 3.4 times.", "The strongest bonds set the cubic forces' share, which says little of a loosely held atom.", "The carriers' medians are weighted by the heat that each mode carries, and that of the free path needn't be the product of the other two. These medians follow whichever modes still carry the heat, so more scattering can raise them.", "Branches are counted from the lowest at each wavevector.", "The phonons' mesh has 245 wavevectors, and a listed mode's share of the heat is that of all its equivalent wavevectors together. The modes nearest Γ also stand for the longer waves that the mesh misses, so their shares, and those of the lowest frequencies, depend on the mesh.", "Tunnelling between branches is in the conductivity, and is left out of the shares of the heat and of the medians.", "An element's sites are numbered in the order in which the structure lists them.", "The heat capacity and the diffusivity too are the vibrations' alone.", "Wavevectors q are in the reciprocal axes of the conventional cell.", "The remaining notes are on the crystal's structure and ground state.", "In our tests on oxides, the gap in r²SCAN with a U missed measured ones by 0.5 eV on average, and was about as often too wide as too narrow.", "r²SCAN+U can choose the wrong magnetic order, or give one to a crystal that really has none."], "values": {"conductivity_W_per_m_K": 20, "conductivity_by_axis_W_per_m_K": {"a": 19, "b": 19, "c": 21}, "isotopically_pure_conductivity_W_per_m_K": 20, "conductivity_in_100_nm_grains_W_per_m_K": 8.2, "conductivity_by_axis_within_one_100_nm_grain_W_per_m_K": {"a": 7.9, "b": 7.9, "c": 8.9}, "frequency_below_which_heat_is_carried_in_100_nm_grains_cm-1": {"50%": 96, "90%": 218}, "percent_of_heat_by_the_lowest_three_branches_in_100_nm_grains": 74, "lattice_thermal_diffusivity_mm2_per_s": 6.6, "isochoric_heat_capacity_MJ_per_m3_K": 2.99, "heat_carriers": {"median_free_path_nm": 170, "median_speed_km_per_s": 4.4, "median_lifetime_ps": 28, "percent_of_heat_capacity_that_carries_half_the_heat": 0.42}, "frequency_below_which_heat_is_carried_cm-1": {"50%": 74, "90%": 131}, "percent_of_heat_by_frequency_cm-1": {"0 to 40": 16, "40 to 60": 17, "60 to 80": 24, "80 to 100": 19, "100 to 120": 11, "120 to 140": 7, "140 to 160": 1, "160 to 180": 1, "over 180": 5}, "percent_of_heat_by_branch": {"1": 25, "2": 35, "3": 28, "4": 4, "5": 2, "6": 0, "7 to 84": 6}, "modes_that_carry_the_most_heat": [{"branch": 3, "at": "q = (1/7, 0, 0)", "equivalent_wavevectors": 4, "frequency_cm-1": 66, "speed_km_per_s": 7.8, "lifetime_ps": 58, "percent_of_heat": 8.1}, {"branch": 2, "at": "q = (1/7, 0, 0)", "equivalent_wavevectors": 4, "frequency_cm-1": 40, "speed_km_per_s": 4.8, "lifetime_ps": 130, "percent_of_heat": 7.1}, {"branch": 3, "at": "q = (1/7, 0, 1/5)", "equivalent_wavevectors": 8, "frequency_cm-1": 94, "speed_km_per_s": 7.7, "lifetime_ps": 28, "percent_of_heat": 6.5}, {"branch": 2, "at": "q = (1/7, 0, 1/5)", "equivalent_wavevectors": 8, "frequency_cm-1": 47, "speed_km_per_s": 4.1, "lifetime_ps": 59, "percent_of_heat": 4.0}, {"branch": 2, "at": "q = (1/7, 1/7, 1/5)", "equivalent_wavevectors": 8, "frequency_cm-1": 67, "speed_km_per_s": 4.6, "lifetime_ps": 52, "percent_of_heat": 3.9}, {"branch": 1, "at": "q = (0, 0, 1/5)", "equivalent_wavevectors": 2, "frequency_cm-1": 39, "speed_km_per_s": 4.7, "lifetime_ps": 120, "percent_of_heat": 3.2}, {"branch": 2, "at": "q = (0, 0, 1/5)", "equivalent_wavevectors": 2, "frequency_cm-1": 40, "speed_km_per_s": 4.7, "lifetime_ps": 130, "percent_of_heat": 3.2}, {"branch": 2, "at": "q = (1/7, 1/7, 0)", "equivalent_wavevectors": 4, "frequency_cm-1": 55, "speed_km_per_s": 4.5, "lifetime_ps": 72, "percent_of_heat": 2.9}], "heat_capacity_weighted_anharmonic_linewidth_percent_of_frequency": 1.2, "cubic_forces_at_classical_thermal_displacements_percent_of_harmonic": 14, "four_phonon_percent_of_heat_carrying_phonons_scattering": 2, "tunnelling_percent_of_conductivity": 3}, "structure": {"cell": {"a": 5.824, "c": 8.22}, "sites": [["Co", "4c", 0.2498, 0.2498, 0.375], ["Ga", "4a", 0, 0.2556, 0], ["Al", "4b", 0.5, 0.2558, 0], ["O", "8d", 0.0319, 0.258, 0.7589], ["O", "8d", 0.2582, 0.4778, 0.9826]], "relaxed_in": "r²SCAN+U (U = 2.3 eV on Co)", "starting_structure": "a calculated one from the Open Quantum Materials Database"}, "ground_state": {"method": "r²SCAN+U", "program": "dft", "energy_above_hull_meV_per_atom": 4, "magnetic_order": "antiferromagnetic"}, "notes_on_the_results": {"notes": ["The conductivity would be 2% higher without four-phonon scattering, and unchanged in the relaxation-time approximation.", "Our own correction for the longest sound waves, which phono3py's mesh samples poorly, gives 20% of the conductivity.", "The grains' walls are taken to scatter every phonon. The conductivity in grains includes 0.60 W/(m K) of tunnelling, which was calculated again with the walls' scattering added to the modes' widths. The values by axis within one grain include tunnelling.", "Tunnelling isn't calculated again for the mean values without four-phonon scattering and with one isotope of each element, but is held at 0.59 W/(m K).", "By the fitted force constants, the lowest optical mode at Γ is 135 cm⁻¹, moving the atoms mostly perpendicular to c, with 55% of its kinetic energy on Ga and 36% on Co; and the lowest mode of the waves that double the cell, at Z, is 91 cm⁻¹, moving the atoms mostly perpendicular to c, with 36% of its kinetic energy on Ga, 31% on Co and 24% on O (13% on O1 and 12% on O2). A mode can be low because its atoms are heavy, so these shares needn't show which atom is held most loosely.", "A separate calculation of its harmonic spectrum, by frozen waves, found no imaginary mode at its own wavevectors."]}, "run_times": {"this_property": ["Drawing of randomly displaced supercells: 4 s on 4 vCPUs (Intel Xeon).", "r²SCAN+U single point, 54 runs (spin-polarised): from 20 s (84 atoms, 6 k-points) to 2.7 min (112 atoms, 6 k-points) on 16 vCPUs, summing to 49 min.", "PBEsol+U single point, 2 runs (28 atoms, 36 k-points, spin-polarised): 17 to 22 s each on 4 vCPUs (AMD EPYC).", "PBEsol+U single point (28 atoms, 150 k-points, spin-polarised): 17 s on 16 vCPUs (AMD EPYC).", "PBEsol+U search for the lowest filling of the orbitals (28 atoms, 8 k-points, spin-polarised, light settings): 33 s on 4 vCPUs (AMD EPYC).", "PBEsol+U relaxation (28 atoms, 36 k-points, spin-polarised, 4 steps): 11 s on 16 vCPUs (AMD EPYC).", "PBEsol+U single point with band energies, 3 runs (28 atoms, 150 k-points, spin-polarised): from 31 s (bands at 92 k-points) to 43 s (bands at 30 k-points) on 16 vCPUs, summing to 1.9 min.", "PBEsol+U DFPT permittivity and Born charges with their ground state (28 atoms, 64 k-points, further k-points of its own for the field's response, spin-polarised): 64 s on 16 vCPUs (AMD EPYC).", "phono3py and FourPhonon, phonon Boltzmann transport with three-phonon scattering and randomly sampled four-phonon processes, after a fit of force constants to given forces (28 atoms, 245 three-phonon q-points): 4.8 min on 16 vCPUs (Intel Xeon).", "Together these used 15 vCPU-hours."]}}